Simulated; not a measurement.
{"formula": "Sr2Ag5Ga2", "space_group": "P4/mmm", "property": "optical response and colour of a metal", "method": {"name": "r²SCAN", "program": "dft", "known_error": "In our tests on 21 metals, its reflectance near 633 nm missed the measured one by 4 percentage points in the median, but by 19 to 28 in copper, TiN and AuAl₂, and in an earlier test by 38 in VN."}, "notes": ["The spectrum is that of independent particles, without local fields or spin–orbit coupling. The free electrons' damping isn't calculated, but taken as 0.1 eV. The transitions between bands are smeared by 0.1 eV, and their lifetimes, which would smooth peaks and dips, are left out.", "A reflectance is a flat surface's at normal incidence, and the colour is that of its mirror reflection in daylight. They and ε are means over polarisations. The film is free-standing and has that mean ε, and the sunlight is AM1.5G. The sphere is far smaller than the wavelength, and a value for a range is a mean over photon energy. The dip is the lowest clear local minimum from 390 to 750 nm, and its place is only rough.", "r²SCAN puts the filled d bands of Ag too high, so any transitions from them begin too low, in a true metal by some tenths of an eV.", "The lowest plasmon is taken as the first energy at which ε₁ rises through zero with an ε₂ under 2, or under 5 if that zero is sharp. The strongest peak of energy loss can lie far higher. Over 8 eV ε₁ often grazes zero, so the plasmon can be many eV wide, and another zero could have counted. Its energy hasn't been tested against measurement."], "values": {"unscreened_plasma_energy_of_free_electrons_eV": 4.87, "least_unscreened_plasma_energy_over_polarisations_eV": 4.79, "polarisation_of_plasmon_and_onset": "none, as they are those of the mean ε", "lowest_plasmon_eV": 9.01, "interband_onset_eV": null, "reflectance_percent": {"450 nm": 61, "550 nm": 63, "633 nm": 60, "650 nm": 59}, "permittivity_at_633_nm": {"ε1": -6.6, "ε2": 14}, "dip_in_reflectance": {"wavelength_nm": 660, "reflectance_percent": 59}, "interband_ε2": {"0.5 eV": 93, "0.75 eV": 44, "1 eV": 23, "1.25 eV": 20, "1.5 eV": 17, "2 eV": 14, "3 eV": 6.9, "5 eV": 3.6}, "plasmonic_quality_−ε1/ε2_at_633_nm": 0.47, "colour_CIELAB": {"L*": 83, "a*": -2, "b*": 1, "C*": 3}, "sunlight_absorbed_by_an_opaque_piece_percent": 32, "daylight_through_a_10_nm_film_percent": 30, "width_of_hyperbolic_range_eV": 0.0, "absorption_of_a_small_sphere_in_water_um2_per_um3": {"400 to 700 nm": 23, "700 to 1350 nm": 6.1}, "mean_interband_ε2_from_800_to_2500_nm": 34}, "structure": {"cell": {"a": 4.713, "c": 9.018}, "sites": [["Sr", "1a", 0, 0, 0], ["Sr", "1b", 0, 0, 0.5], ["Ag", "1c", 0.5, 0.5, 0], ["Ag", "4i", 0, 0.5, 0.2293], ["Ga", "2h", 0.5, 0.5, 0.3552]], "relaxed_in": "r²SCAN", "starting_structure": "a calculated one from the Alexandria database"}, "ground_state": {"method": "r²SCAN", "program": "dft", "energy_above_hull_meV_per_atom": 120, "magnetic_order": "none"}, "notes_on_the_results": {"notes": ["The free electrons' plasma energy is 4.87 eV (4.9 across c and 4.8 along c). With the transitions between bands, the lowest plasmon lies at 9.01 eV, where the mean ε₁ rises through zero and ε₂, with the free electrons' part, is 1.4.", "The mean ε₂ of the transitions between bands is already over 1 at 0.3 eV, the lowest energy that is looked at, so no onset is given. A clear window, in which it stays under 1 just above the plasmon, is looked for only where the plasmon lies under 5 eV.", "At 633 nm, by axis, ε is −1.7 + 15i across c and −17 + 12i along c. Depending on the polarisation, it reflects 51% across c and 77% along c, a contrast of 25 points by the unrounded values.", "Between 0.5 and 5 eV, a small sphere of it in water absorbs with its most prominent peak at 4.12 eV, where its cross-section for each volume is 117 μm² per μm³ and ε is −2.7 + 2.4i for the polarisation that absorbs most. The sphere's plasmon needs ε₁ near −3.5 and a small ε₂.", "From 5.13 eV to 5.43 eV, ε₁ is negative for one polarisation and positive for another. But to count as hyperbolic it has to be larger in size than ε₂ in both, and no such range is 0.05 eV wide. Within that stretch it comes nearest at 5.28 eV, where ε is −0.82 + 3.8i across c and 0.13 + 3.0i along c."]}, "run_times": {"this_property": ["r²SCAN single point with independent-particle optics (9 atoms, 294 k-points, 147-point k-mesh for the optics, 140 bands, k·p interpolation between the k-points): 73 s on 4 vCPUs (AMD EPYC)."]}}